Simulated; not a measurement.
{"formula": "YCoSb", "space_group": "Pnma", "property": "magnetic ordering temperature, exchange couplings and magnons", "method": {"name": "r²SCAN linear response, with a classical Monte Carlo", "program": "The DFT code and UppASD 6.0.2"}, "notes": ["The spins are turned slightly, with all the electrons free to relax, and the energy is mapped on E = −Σ J e·e over pairs of unit vectors, so a positive J favours parallel spins.", "The Curie–Weiss temperature is much rougher than an ordering temperature, and can have the wrong sign where couplings compete.", "A coupling's neighbours are the number of such pairs that an atom of its first site has, on average.", "The values leave out spin–orbit coupling.", "The remaining notes are on the crystal's structure and ground state.", "r²SCAN puts the magnetic metals Cr, Fe and Co too low in energy beside many of their compounds, so one that has been made can seem unstable, most of all where that element is among its competing phases.", "r²SCAN can give a metal moments that are too large, or that the real one lacks, and can choose the wrong order."], "caution": "Some of these results are doubtful; see the notes after them.", "structure": {"cell": {"a": 7.25, "b": 4.486, "c": 7.463}, "sites": [["Y", "4c", 0.0151, 0.25, 0.2046], ["Co", "4c", 0.3447, 0.25, 0.9392], ["Sb", "4c", 0.2126, 0.25, 0.6034]], "relaxed_in": "r²SCAN", "starting_structure": "a calculated one from the Alexandria database"}, "values": {"curie_temperature_K": 351, "mean_field_temperature_K": 554, "curie_weiss_temperature_K": 554, "model_keeps_the_order": true, "magnon_bandwidth_meV": 445, "mean_spins_with_what_they_induce_μB": {"Co": 0.99}, "chief_couplings": [{"pair": "Co–Co", "distance_Å": 3.31, "neighbours": 2, "J_meV": 38.9}, {"pair": "Co–Co", "distance_Å": 4.49, "neighbours": 2, "J_meV": 12.5}, {"pair": "Co–Co", "distance_Å": 4.57, "neighbours": 4, "J_meV": 5.9}, {"pair": "Co–Co", "distance_Å": 4.6, "neighbours": 2, "J_meV": 6.2}, {"pair": "Co–Co", "distance_Å": 5.55, "neighbours": 2, "J_meV": 3.3}, {"pair": "Co–Co", "distance_Å": 6.42, "neighbours": 4, "J_meV": -0.9}]}, "ground_state": {"method": "r²SCAN", "program": "dft", "energy_above_hull_meV_per_atom": 235, "magnetic_order": "ferromagnetic"}, "notes_on_the_results": {"notes": ["In this calculation it is a metal. The moment on Y (0.23 μB) counts as induced, and not as a spin. Induced moments are by Hirshfeld's partitioning.", "All of one atom's couplings add up to: Co +143 meV. The model fades them out between 12 and 24 Å, and each sum is of the faded ones, though the chief couplings are given whole.", "In the model this order is stable against every small turn, so no spiral, canting or other order lies lower.", "In one direction its order has next to no stiffness, since its layers or chains are hardly coupled or since couplings cancel, and a lone layer or chain of such spins never quite orders. So the Monte Carlo's figure is only an estimate: the temperature at which the order spreads across the finite sample that was simulated, or across one of its layers. Whether and where the real crystal orders would depend on its anisotropy and on quantum fluctuations, which are left out.", "The magnons are from linear spin-wave theory without anisotropy, and the long waves' energy doesn't go as the square of their wavevector, so no stiffness is given for them. The higher magnons would be broadened by the electrons' spin flips. The model holds these small moments at a fixed size, so its magnons may be far off.", "The response is on a k-mesh of 432 points, with a smearing of 0.1 eV.", "Moments this small change their size as they turn, which the model leaves out, so the temperatures may be wrong by a factor of two or more.", "A metal's distant couplings converge slowly. In our test on 142 metals of up to 16 atoms, by the force theorem, a k-mesh 1.5 times as fine, with the couplings faded out by 36 Å, changed the mean-field temperature by a median 1%. It changed those stiffnesses and magnon speeds that we would give as values by a median 3%, and one in ten by over 14%, and it reversed the order's stability against small turns in 9 of the metals."]}, "run_times": {"this_property": ["r²SCAN single point (12 atoms, 60 k-points, spin-polarised, light settings): 13 s on 4 vCPUs (Intel Xeon).", "r²SCAN single point with exchange couplings (12 atoms, 432 k-points, spin-polarised): 9.2 min on 16 vCPUs (Intel Xeon).", "UppASD, classical Heisenberg Monte Carlo temperature scan with the model's ground state and spin waves (4 spins and 1,904 couplings per cell, supercells of some thousands of spins): 10 min on 2 vCPUs (AMD EPYC).", "Together these used 2.8 vCPU-hours."]}}